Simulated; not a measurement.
{"material": "amorphous HfO₂", "defect": "interstitial Mg", "method": "These results are calculated by density functional theory, in the hybrid HSE06 unless a key names another functional. The film is modelled by 6 periodic cells, with no surface, which were chosen from 12 for a low energy and a wide gap. First the learned potential PET-MAD-S 1.6 quenched them from the melt at about 70 K/ps, with springs to keep hot anions from pairing. r²SCAN then aged each by keeping whichever of over 100 local disturbances lowered it, and r²SCAN+rVV10 relaxed it to zero stress. Plain r²SCAN then relaxed its atoms once more. Each site is a random hollow of a cell. The film only relaxes about the defect, and isn't melted or annealed with it, so an impurity that was there during growth may be bonded otherwise. The search can move the defect by a bond or more, and to another place at each charge. Our plane-wave PAW DFT code relaxed each charge at fixed volume and spin, first in r²SCAN (500 eV) from distorted starts and from the neighbouring charges' structures, and then in HSE06 (450 eV) from the best of those, at Γ. Spin–orbit coupling and zero-point motion are left out. Charged cells have Kumagai and Oba's correction, and vertical levels that of Gake et al., both in our own code, with the film's dielectric constants from perturbation theory in r²SCAN, at Γ in one to three of its cells.", "known_error": "In our tests, mostly on vacancies, H and main-group guests in oxides and nitrides, a site's thermodynamic level in HSE06 moved by 0.05 eV in VASP at the same structures (root mean square), by 0.2 in a cell four times as large, and by 0.2 with 60% more starts, which moved a mean of six sites by 0.1. Most hardly moved, and a few by 1 eV or more. Those starts moved HSE06's vertical levels by 0.4 eV, and formation energies in both HSE06 and r²SCAN by 0.2, apart from two sites in Si₃N₄. Where we compared them, HSE06's gaps of such cells lay from about 1.5 eV under measured ones (SiO₂ and AlN) to about 1 over (Nb₂O₅), so whether a level near an edge is in a real film's gap isn't settled.", "check_against_measurements": "In HSE06, eleven vertical levels in amorphous oxides were 0.9 eV from measured absorption, photoemission and detrapping energies (root mean square), which misses our bar of 0.6, though an absorption also has the attraction that these leave out. The error in a change was 1.2 eV, against 2.1 for predicting none. HSE06's thermodynamic levels in two silicate glasses failed against redox potentials in melts: under 80% of pairs were in order, and changes were worse than predicting none. A melt compensates each charge and these cells don't, and the errors follow the defect's charge, by about 1 eV for each unit.", "definitions": "A level is the Fermi level at which two relaxed charges are equal in energy, whatever barrier lies between them. A vertical level keeps the atoms of its first charge, and has no attraction between electron and hole. Each method's edges are its own highest filled and lowest empty levels of the same cell with nothing added. They can be tail states, and they and the film's own traps can lie on the miscoordinated atoms that a fast quench leaves. U is the level at which a charge gains an electron less that at which it loses one. It is given only at sites where every carrier is on or beside the defect, and the spin on the Mg changes in both steps with no bond between anions made or broken, so its mean needn't be the difference of the mean levels. A carrier counts as spread if under about half of it lies in a sphere of 15 atoms' volume. So small a cell can't hold a shallow, hydrogen-like state. A state with no unpaired electron is spin-restricted. Each method has its own state of each charge, which is the lowest that it found, except that one with a spread carrier has to be 0.7 eV lower to count, and one with a carrier trapped elsewhere 0.5 eV. Charges that weren't tried can be lower, as the film itself can trap further carriers. A bond is any contact within 0.45 Å of the covalent radii's sum that no third atom bridges at over 80°. Formation energies have the Fermi level at the method's own valence edge, and exchange atoms with hcp Mg. They leave out what the glass itself gained, where undoing the defect shows a gain. If the Mg held all the change, its formal valence would be the charge. An atom's spin or share is that in its Voronoi cell.", "charges_tried": ["+2", "+1", "0"], "site": "2 of 6", "place_angstrom": [3.51, 2.97, 1.74], "the_host_cells_atoms_by_number_of_bonds_in_r2scan": {"Hf": {"6": 9, "7": 20, "8": 6, "9": 1}, "O": {"2": 1, "3": 37, "4": 32, "5": 2}}, "structure_before_relaxing_made_from_the_r2scan_host": {"lattice_angstrom": [[10.716, 0.198, -0.135], [0.195, 10.856, 0.181], [-0.131, 0.181, 10.721]], "positions_angstrom": {"Hf1": [1.67, 3.96, 5.41], "Hf2": [6.84, 9.04, 3.73], "Hf3": [1.4, 0.49, 5.13], "Hf4": [10.37, 1.7, 2.47], "Hf5": [6.75, 5.89, 2.44], "Hf6": [5.94, 1.47, 8.75], "Hf7": [9.3, 11.17, 10.78], "Hf8": [10.06, 5.91, 7.61], "Hf9": [9.34, 3.9, 4.69], "Hf10": [2.89, 4.46, 9.14], "Hf11": [5.9, 4.32, 7.35], "Hf12": [5.94, 4.17, 10.67], "Hf13": [2.96, 1.64, 7.52], "Hf14": [10.06, 9.2, 4.92], "Hf15": [5.26, 6.97, 9.06], "Hf16": [3.14, 9.58, 9.57], "Hf17": [7.66, 6.71, 5.67], "Hf18": [6.6, 9.41, 0.5], "Hf19": [2.44, 4.19, 1.81], "Hf20": [4.82, 9.37, 6.46], "Hf21": [9.97, 4.2, 0.06], "Hf22": [1.61, 8.99, 2.24], "Hf23": [10.19, 6.52, 2.88], "Hf24": [7.77, 9.19, 8.01], "Hf25": [6.88, 1.93, 2.2], "Hf26": [0.23, 10.12, 8.13], "Hf27": [4.4, 6.13, 4.87], "Hf28": [4.11, 7.13, 1.28], "Hf29": [2.0, 7.46, 6.84], "Hf30": [1.72, 1.21, 0.14], "Hf31": [8.98, 7.84, 10.76], "Hf32": [9.47, 2.66, 7.6], "Hf33": [4.57, 2.64, 4.63], "Hf34": [1.31, 6.86, 10.36], "Hf35": [4.22, 10.75, 2.73], "Hf36": [7.54, 0.67, 5.51], "O37": [5.91, 6.32, 6.53], "O38": [1.08, 9.46, 6.24], "O39": [8.3, 10.36, 4.19], "O40": [10.89, 7.74, 1.1], "O41": [1.42, 5.94, 8.25], "O42": [3.9, 3.96, 0.49], "O43": [8.36, 4.91, 6.44], "O44": [4.77, 8.72, 10.52], "O45": [1.63, 2.27, 1.87], "O46": [2.92, 12.92, 5.52], "O47": [9.86, 4.17, 8.78], "O48": [5.77, 6.01, 0.48], "O49": [3.08, 4.05, 3.8], "O50": [10.38, 2.18, 0.23], "O51": [2.34, 2.45, 9.4], "O52": [8.77, 2.79, 3.06], "O53": [10.02, 6.48, 9.68], "O54": [5.26, 10.09, 4.49], "O55": [4.22, 5.5, 7.98], "O56": [8.57, 6.46, 1.55], "O57": [6.48, 1.84, 4.32], "O58": [3.57, 8.38, 7.98], "O59": [6.67, 10.97, 7.29], "O60": [7.33, 10.84, 9.79], "O61": [0.13, 5.08, 4.43], "O62": [7.0, 8.8, 5.87], "O63": [0.42, 2.4, 4.34], "O64": [8.83, 2.14, 5.75], "O65": [1.35, 4.74, 10.56], "O66": [10.68, 10.97, 4.02], "O67": [6.36, 8.0, 1.96], "O68": [7.37, 2.75, 7.96], "O69": [8.59, 9.35, 1.06], "O70": [3.64, 8.67, 2.54], "O71": [2.53, 3.62, 7.25], "O72": [4.54, 1.8, 2.78], "O73": [8.55, 0.98, 1.52], "O74": [10.65, 4.05, 6.44], "O75": [2.51, 5.83, 5.66], "O76": [3.22, 0.0, 0.67], "O77": [6.55, 5.36, 8.98], "O78": [4.63, 5.95, 2.85], "O79": [8.79, 7.82, 4.11], "O80": [1.26, 8.44, 8.75], "O81": [4.18, 0.38, 8.78], "O82": [0.54, 10.55, 1.32], "O83": [3.32, 10.74, 6.54], "O84": [2.19, -0.24, 3.37], "O85": [8.21, 5.38, 3.88], "O86": [5.37, 4.34, 5.25], "O87": [2.31, 6.24, 1.68], "O88": [6.34, 3.89, 2.11], "O89": [6.27, 7.04, 4.18], "O90": [4.9, 2.24, 6.76], "O91": [5.87, 8.63, 8.04], "O92": [10.81, 4.87, 1.8], "O93": [6.27, 1.91, 0.17], "O94": [0.72, 1.14, 7.0], "O95": [8.09, 4.01, 0.23], "O96": [6.27, 10.57, 2.16], "O97": [10.72, 7.36, 6.23], "O98": [2.37, 8.43, 0.4], "O99": [3.75, 7.97, 5.53], "O100": [9.25, 10.14, 6.7], "O101": [8.51, 7.34, 7.49], "O102": [0.61, 8.02, 3.7], "O103": [9.55, 9.42, 9.36], "O104": [4.92, 3.32, 8.99], "O105": [7.22, 8.08, 9.89], "O106": [3.35, 6.57, 10.04], "O107": [1.63, 10.9, 9.43], "O108": [9.58, 1.03, 8.72], "Mg109": [3.51, 2.97, 1.74]}}, "gap_in_hse06_ev": 5.43, "gap_in_r2scan_ev": 4.33, "levels": [{"charges": "+2/+1", "above_valence_edge_in_hse06_ev": 4.4, "below_conduction_edge_in_hse06_ev": 1.03, "above_valence_edge_in_r2scan_ev": 3.61, "notes_on_hse06": ["Here a carrier lies mainly on the film's atoms beyond the defect's first neighbours at charge +1, in a trap that the film has anyway or that the defect made."]}, {"charges": "+1/0", "above_valence_edge_in_hse06_ev": 4.22, "below_conduction_edge_in_hse06_ev": 1.22, "above_valence_edge_in_r2scan_ev": 3.5, "notes_on_hse06": ["Here a carrier lies mainly on the film's atoms beyond the defect's first neighbours at charge +1 and 0, in a trap that the film has anyway or that the defect made."]}, {"charges": "+2/0", "above_valence_edge_in_hse06_ev": 4.31, "below_conduction_edge_in_hse06_ev": 1.13, "above_valence_edge_in_r2scan_ev": 3.56, "notes_on_hse06": ["Here a carrier lies mainly on the film's atoms beyond the defect's first neighbours at charge 0, in a trap that the film has anyway or that the defect made."]}], "states_in_hse06": [{"charge": "+2", "unpaired_electrons": 0, "lowest_of_the_charges_tried_at_fermi_levels": "below 4.31 eV", "formation_energy_in_r2scan_ev": -6.96, "correction_included_in_hse06_ev": 0.6, "bonds_of_the_added_Mg": "O at 1.96, O at 1.96, O at 2.02, O at 2.15, O at 2.28 Å", "unpaired_electrons_tried_in_either_method": [0], "starts": {"HSE06": 1, "r²SCAN": 8}, "largest_force_ev_per_angstrom": 0.037, "relaxed_positions_of_atoms_that_moved_over_0.15_angstrom": {"Hf12": [6.07, 4.24, 10.64], "Hf30": [1.5, 1.14, 0.08], "O51": [2.54, 2.43, 9.62], "O71": [2.43, 3.54, 7.37], "O76": [3.23, 0.2, 0.73], "O93": [6.1, 1.94, 0.3], "O95": [8.13, 3.85, 0.19], "O107": [1.79, 10.97, 9.25], "O108": [9.75, 1.06, 8.84], "Mg109": [4.16, 1.99, 0.6]}}, {"charge": "+1", "unpaired_electrons": 1, "carriers": "some trapped elsewhere in the film", "formation_energy_in_r2scan_ev": -3.35, "correction_included_in_hse06_ev": 0.28, "bonds_of_the_added_Mg": "O at 1.97, O at 1.98, O at 2.03, O at 2.19, O at 2.24 Å", "atoms_with_most_spin": [{"atom": "Hf7", "spin": 0.29, "from_the_added_atom_angstrom": 5.5, "bonds": "O at 2.01, O at 2.12, O at 2.13, O at 2.25, O at 2.25, O at 2.26, O at 2.33 Å"}, {"atom": "Hf30", "spin": 0.24, "from_the_added_atom_angstrom": 2.9, "bonds": "O at 2.04, O at 2.09, O at 2.10, O at 2.10, O at 2.12, O at 2.19 Å"}], "unpaired_electrons_tried_in_either_method": [1], "starts": {"HSE06": 2, "r²SCAN": 15}, "largest_force_ev_per_angstrom": 0.021, "relaxed_positions_of_atoms_that_moved_over_0.15_angstrom": {"Hf19": [2.29, 4.22, 1.86], "Hf30": [1.44, 1.04, 0.06], "O51": [2.5, 2.42, 9.63], "O71": [2.43, 3.55, 7.38], "O76": [3.23, 0.15, 0.72], "O82": [0.5, 10.53, 1.53], "O93": [6.09, 1.92, 0.27], "O107": [1.86, 11.0, 9.17], "Mg109": [4.12, 1.96, 0.49]}}, {"charge": "0", "unpaired_electrons": 0, "carriers": "some trapped elsewhere in the film", "lowest_of_the_charges_tried_at_fermi_levels": "above 4.31 eV", "formation_energy_in_r2scan_ev": 0.16, "bonds_of_the_added_Mg": "O at 2.00, O at 2.02, O at 2.04, O at 2.07, O at 2.30, O at 2.48 Å", "trapped_pairs": [{"what": "a pair of electrons", "mainly_on": [{"atom": "Hf7", "share": 0.22, "from_the_added_atom_angstrom": 5.4, "bonds": "O at 2.09, O at 2.13, O at 2.15, O at 2.20, O at 2.25, O at 2.28, O at 2.33 Å"}, {"atom": "Hf30", "share": 0.2, "from_the_added_atom_angstrom": 3.0, "bonds": "O at 2.07, O at 2.09, O at 2.10, O at 2.13, O at 2.15, O at 2.25 Å"}, {"atom": "Hf26", "share": 0.19, "from_the_added_atom_angstrom": 5.6, "bonds": "O at 2.11, O at 2.12, O at 2.12, O at 2.17, O at 2.19, O at 2.27, O at 2.38 Å"}]}], "other_minima": [{"uncorrected_energy_over_this_in_hse06_ev": 0.12, "unpaired_electrons": 0}, {"uncorrected_energy_over_this_in_hse06_ev": 0.37, "unpaired_electrons": 2}], "unpaired_electrons_tried_in_either_method": [0, 2], "starts": {"HSE06": 3, "r²SCAN": 20}, "largest_force_ev_per_angstrom": 0.037, "relaxed_positions_of_atoms_that_moved_over_0.15_angstrom": {"Hf4": [10.31, 1.53, 2.62], "Hf6": [6.07, 1.46, 8.57], "Hf7": [9.3, 11.13, 10.56], "Hf12": [6.24, 4.21, 10.64], "Hf14": [10.18, 9.09, 5.01], "Hf19": [2.22, 4.23, 1.83], "Hf21": [10.21, 3.98, 0.03], "Hf26": [0.2, 10.2, 8.26], "Hf30": [1.33, 0.91, -0.13], "Hf32": [9.53, 2.66, 7.77], "Hf36": [7.71, 0.68, 5.47], "O39": [8.24, 10.47, 4.02], "O42": [3.73, 3.8, 0.6], "O45": [0.91, 2.43, 1.47], "O47": [9.74, 4.36, 8.77], "O49": [2.95, 3.9, 3.73], "O50": [10.29, 2.07, -0.77], "O51": [2.43, 2.43, 9.55], "O52": [8.72, 2.62, 3.27], "O53": [10.07, 6.63, 9.62], "O64": [8.8, 2.25, 5.9], "O66": [10.67, 10.92, 4.23], "O68": [7.37, 2.93, 8.08], "O73": [8.68, 1.23, 1.31], "O76": [3.18, 0.23, 0.7], "O81": [4.31, 0.48, 8.95], "O82": [0.45, 10.61, 1.52], "O92": [10.78, 5.01, 1.73], "O95": [8.29, 4.04, 0.26], "O100": [9.27, 10.02, 6.6], "O107": [2.01, 11.0, 9.01], "O108": [9.04, 0.78, 8.31], "Mg109": [4.16, 1.91, 0.1]}}]}